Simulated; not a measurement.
{"formula": "LiBa2ReN4", "space_group": "P2_1/m", "property": "electronic permittivity and Born charges", "method": {"name": "HSE06 perturbation theory, with the ions held, on the structure from r²SCAN", "program": "dft", "known_error": "In our tests of HSE06 on 19 crystals without moments, the electronic permittivity was typically 2% from the measured one, and at worst 35% too low."}, "notes": ["The indices and the reflectance, at normal incidence, hold well below the gap and above the vibrations, and the polarisability is by Clausius and Mossotti's relation. A single permittivity is a mean over directions, and the single index and the reflectance follow from the mean electronic permittivity. The principal indices are listed lowest first, and the birefringence is their spread.", "Tensors have x along a and y in the plane of a and b, and a Born tensor is that of the atom at its site's listed position, with a row for each direction of the field. An element's sites are numbered in the structure's order.", "The structure's stability wasn't tested in HSE06.", "The values leave out spin–orbit coupling.", "The remaining notes are on the crystal's structure and ground state.", "The gap in r²SCAN is typically 20 to 30% too narrow, by our tests."], "values": {"electronic_permittivity": 4.74, "refractive_index": 2.18, "principal_refractive_indices": [2.159, 2.184, 2.185], "birefringence": 0.025, "reflectance_below_the_gap": 0.137, "electronic_polarisability_Å3_per_formula_unit": 18.3, "electronic_permittivity_tensor": [[4.69, 0, 0.05], [0, 4.77, 0], [0.05, 0, 4.75]], "born_charges_e": [{"site": "Li", "mean": 1.27, "tensor": [[1.01, 0, 0.09], [0, 1.41, 0], [0.01, 0, 1.41]]}, {"site": "Ba1", "mean": 2.8, "tensor": [[2.5, 0, 0.36], [0, 2.69, 0], [0.06, 0, 3.21]]}, {"site": "Ba2", "mean": 2.47, "tensor": [[2.84, 0, -0.29], [0, 2.53, 0], [0.05, 0, 2.04]]}, {"site": "Re", "mean": 2.85, "tensor": [[2.75, 0, 0.1], [0, 3.02, 0], [0.24, 0, 2.79]]}, {"site": "N1", "mean": -2.24, "tensor": [[-1.68, 0, -0.66], [0, -1.37, 0], [-0.96, 0, -3.68]]}, {"site": "N2", "mean": -2.4, "tensor": [[-3.19, 0, 1.02], [0, -1.56, 0], [1.3, 0, -2.45]]}, {"site": "N3", "mean": -2.38, "tensor": [[-2.12, -0.85, -0.3], [-0.86, -3.36, -0.37], [-0.35, -0.38, -1.66]]}]}, "structure": {"cell": {"a": 6.54, "b": 6.002, "c": 7.485, "beta": 109.71}, "sites": [["Li", "2e", 0.15, 0.25, 0.3644], ["Ba", "2e", 0.6912, 0.25, 0.4217], ["Ba", "2e", 0.7647, 0.25, 0.946], ["Re", "2e", 0.2073, 0.25, 0.7861], ["N", "2e", 0.3727, 0.25, 0.0337], ["N", "2e", 0.3793, 0.25, 0.6343], ["N", "4f", 0.032, 0.0077, 0.7347]], "relaxed_in": "r²SCAN", "starting_structure": "a calculated one from the Materials Project"}, "ground_state": {"method": "r²SCAN", "program": "dft", "energy_above_hull_meV_per_atom": 0, "magnetic_order": "none"}, "run_times": {"this_property": ["HSE06 single point (16 atoms, 3×3×3 k-mesh): 12 s on 16 vCPUs (AMD EPYC).", "HSE06 DFPT permittivity and Born charges with their ground state (16 atoms, 3×3×3 k-mesh, further k-points of its own for the field's response): 46 s on 32 vCPUs (AMD EPYC).", "Together these used 28 vCPU-minutes."]}}